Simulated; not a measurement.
{"molecule": "Ir(CO)2", "what": "How dicarbonyliridium ionises, takes up an electron and breaks into ions, in the gas", "formula": "C2IrO2", "ligands": {"CO": "carbonyl"}, "about": "Each species is calculated as one molecule in vacuum, in its lowest form found. Molecules are chosen to fill series, and some have never been made.", "series": ["The ions of M(CO)2, in the gas", "The ions of Ir(CO)L (L neutral), in the gas", "The ions of IrL2 (L neutral), in the gas", "The ions of Ir(C2H4)₂₋ₙ(CO)ₙ, in the gas", "The ions of Ir(CO)ₙ, in the gas", "The ions of Ir(CO)₂₋ₙ(PF3)ₙ, in the gas", "Ions by the loss of CO from M(CO)2, in the gas", "Ions by the loss of CO from Ir(CO)L (L neutral), in the gas", "Ions by the loss of L from Ir(CO)L (L neutral), in the gas", "Ions by the loss of L from IrL2 (L neutral), in the gas", "Ions by the loss of CO from Ir(CO)ₙ, in the gas"], "method": {"program": "PySCF 2.15.1, with density fitting. Our own code converges most of its orbitals, by direct minimisation, moves the atoms, and does some of its sums in a faster order.", "structures": "Relaxed in ωB97X-D3(BJ) and def2-TZVP (def2-SVP on C and H past 12 atoms), with core potentials beyond Kr, and with diffuse s and p functions for an anion. Differences of its forces gave the harmonic vibrations. Hirshfeld's charges and spins rest on spherical, spin-restricted Hartree–Fock atoms in their ground configurations, with fractional fillings.", "search": "A neutral's shapes, conformers and spins were searched with the learned potential OrbMol-v2, and then with DFT. Each ion was relaxed in its likely spins, first in def2-SVP, from the neutral's structure, from forms that the potential proposed and, with up to 8 atoms, from stretched and bent ones. It's the lowest form that any start reached, even if its bonds changed. Other isomers weren't searched for, and may lie lower.", "energies": "Differences of single points on those structures, with all electrons and scalar relativity (X2C), in x2c-TZVPPall with diffuse s, p and d functions (on H, x2c-TZVPall with a diffuse s). Each electronic state is the lowest found in ωB97X-D3(BJ), and the other methods start from it. Open shells are unrestricted, and so is a singlet where that was found to lower it. The main method is ωB97M-V, whose VV10 term is added after convergence, and B2GP-PLYP is a double hybrid. Each species has the spin that is lowest in ωB97M-V, unless all three other functionals put another lower. PBE0, and r²SCAN more so, tend to spread a hole or an extra electron too widely, which makes such ions too stable. An anion counts only if it holds its electron, in ωB97M-V and at its own structure, since the energy of one that doesn't depends on the basis.", "CCSD(T)": "On BHandHLYP's determinant of the same state, in x2c-QZVPPall with diffuse s to f functions (on H, x2c-TZVPPall with diffuse s and p). The empty orbitals are cut to the natural ones with fillings over about 10⁻⁴, and MP2 adds the rest. The valence is correlated, with the outer core of groups 1 to 12 and the filled d shell of groups 13 and 14. It isn't extrapolated to a complete basis.", "shared_terms": "Every method's value includes the same spin–orbit shift, from two-component X2C with Boettger's screening, in a split-valence basis, with 30% exact and 70% non-collinear Slater exchange, whose spin part is scaled where a transition metal's spin would otherwise change. In tests that scaling itself lowered a state by up to 0.14 eV (2% of an ionisation energy), and which states had it isn't recorded. The shift can also miss much of a degenerate level's lowering, which matters most in small radicals of heavy metals. Adiabatic values and thresholds are for 0 K, with the same unscaled zero-point energies. Vertical ones have none. An affinity is positive where the anion lies below the neutral.", "neutrals_whose_search_was_refined_in_PBE0-D3(BJ)_in_dft": ["Ir(CO)2", "CO"]}, "checks_against_measurements": ["On 24 measured vertical ionisation energies of transition metals' compounds (d⁰ and d¹⁰ halides and oxides, metallocenes and two carbonyls), ωB97M-V is off by a mean of 0.22 eV (2.3%), which passes the limit of 5% that was set beforehand, as do its trends. It had no case like this one, so this counts as unchecked.", "On 23 measured adiabatic ionisation energies of transition metals' compounds (small oxides, carbonyls, Cp compounds and three monofluorides), ωB97M-V is off by a mean of 0.22 eV (2.9%), which passes the limit of 5% that was set beforehand, as do its trends. It had no case like this one, so this counts as unchecked.", "On 36 measured adiabatic electron affinities of transition metals' compounds (mostly oxides and carbonyls, with only two halides), ωB97M-V is off by a mean of 0.20 eV (9.8%), which passes the limit of 12% that was set beforehand, as do its trends. It had no case like this one, so this counts as unchecked.", "On 14 measured vertical detachment energies (two thirds of them of metal halides' closed-shell anions), ωB97M-V is off by a mean of 0.13 eV (2.7%), but that is too few to judge. It gave no value for 1 more. Its mean signed error is -2.0%, and its largest is 0.22 eV. Its differences between related molecules are 17% off, and 5 of the 5 that are clearly not zero have the right sign. The other methods' mean errors are PBE0-D3(BJ) 11.1% on 14, r²SCAN-D4 15.0% on 14, B2GP-PLYP-D3(BJ) 5.4% on 14, CCSD(T) 1.2% on 14.", "On 16 measured thresholds of dissociative ionisation (of halomethanes, three hydrides and three carbonyls), ωB97M-V is off by a mean of 0.25 eV (2.1%), which passes the limit of 3% that was set beforehand, as do its trends. It had no case like this one, so this counts as unchecked.", "Vertical affinities and the other thresholds have no check of their own."], "check_of_the_search": "120 of these molecules, of up to 25 atoms, were drawn at random and calculated again from other starts, with twice the search. Of 63 main-group ones, 59 kept their ionisation energies and adiabatic affinity within 0.05 eV (about 0.5% of an ionisation energy), and in 1 a value changed by over 0.2 eV or only one search found the ion. Of 57 with a transition metal, 54 kept their ionisation energies and adiabatic affinity within 0.05 eV (about 0.5% of an ionisation energy), and in none a value changed by over 0.2 eV or only one search found the ion.", "check_in_a_second_code": "Psi4 1.11 repeated ωB97M-V's single points for 56 small molecules drawn at random, from its own first guess and with no search for the electronic state. Of 99 adiabatic ionisation energies and affinities, 88 agree within 0.02 eV (about 0.2% of an ionisation energy, or 1% of an affinity), and 9 differ by over 0.1 eV. In 8 of those Psi4's total energies are the higher, as they would be if it stopped in a higher state. The median difference is 0.3 meV. ", "doubts": ["Some of these results are doubtful; see the notes after them."], "ionisation": {"vertical_ionisation_energy": {"eV": {"ωB97M-V": 8.36, "PBE0-D3(BJ)": 8.45, "r²SCAN-D4": 8.56, "B2GP-PLYP-D3(BJ)": 8.61, "CCSD(T)": 8.52}, "agreement": "They agree on its sign, and span 0.25 eV (3% of ωB97M-V's).", "of_which_eV": {"spin–orbit": -0.03}}, "adiabatic_ionisation_energy": {"eV": {"ωB97M-V": 8.48, "PBE0-D3(BJ)": 8.45, "r²SCAN-D4": 8.51, "B2GP-PLYP-D3(BJ)": 8.52, "CCSD(T)": 8.44}, "agreement": "They agree on its sign, and span 0.08 eV (1% of ωB97M-V's).", "of_which_eV": {"zero-point": 0.03, "spin–orbit": 0.27}}, "the_ion's_relaxation_from_the_neutral's_structure_in_ωB97M-V_eV": -0.21, "the_orbital_that_is_emptied_in_ωB97M-V": {"percent_on": {"Ir 5d": 50, "Ir 6s": 46}, "rms_radius_Å": 1.5, "without_that_electron_it_is_a": "triplet"}}, "attachment": {"vertical_electron_affinity": {"eV": {"ωB97M-V": 0.9, "PBE0-D3(BJ)": 1.23, "r²SCAN-D4": 1.35, "B2GP-PLYP-D3(BJ)": 1.52, "CCSD(T)": 1.41}, "agreement": "They agree on its sign, and span 0.62 eV (69% of ωB97M-V's).", "of_which_eV": {"spin–orbit": -0.37}}, "adiabatic_electron_affinity": {"eV": {"ωB97M-V": 1.62, "PBE0-D3(BJ)": 2.04, "r²SCAN-D4": 2.26, "B2GP-PLYP-D3(BJ)": 2.37, "CCSD(T)": 2.15}, "agreement": "They agree on its sign, and span 0.75 eV (46% of ωB97M-V's).", "of_which_eV": {"zero-point": 0.01, "spin–orbit": -0.29}}, "anion's_vertical_detachment_energy": {"eV": {"ωB97M-V": 2.39, "PBE0-D3(BJ)": 2.57, "r²SCAN-D4": 2.67, "B2GP-PLYP-D3(BJ)": 2.97, "CCSD(T)": 2.81}, "agreement": "They agree on its sign, and span 0.58 eV (24% of ωB97M-V's).", "of_which_eV": {"spin–orbit": -0.19}}, "the_ion's_relaxation_from_the_neutral's_structure_in_ωB97M-V_eV": -0.63, "the_extra_electron's_orbital_in_the_relaxed_anion_in_ωB97M-V": {"percent_on": {"Ir 5d": 76, "Ir 6s": 21}, "rms_radius_Å": 1.4, "without_that_electron_it_is_a": "doublet"}}, "breaking": {"a_threshold_is": "The least energy that an electron has to bring, for two parts at rest in their lowest forms. An ion can appear later than that, since no barrier or rate of breaking is calculated, and attachment happens only at the molecule's resonances, which aren't calculated either. A negative threshold means that the step gives out energy. To break a bond into neutrals or an ion pair, an electron usually has to excite the molecule first, which can take several eV more than the energy given. Only the breaks that are listed were calculated, and another, such as one within a ligand or the loss of H2 or HX, may need less.", "breaks": [{"parts": [{"species": "Ir(CO)", "name": "carbonyliridium", "spins": {"Ir(CO)": "doublet", "Ir(CO)⁺": "triplet", "Ir(CO)⁻": "singlet"}, "in_ωB97M-V_eV": {"adiabatic ionisation energy": 8.41, "adiabatic electron affinity": 0.89}}, {"species": "CO", "name": "carbon monoxide", "spins": {"CO": "singlet", "CO⁺": "doublet"}, "in_ωB97M-V_eV": {"adiabatic ionisation energy": 14.21}, "notes": ["No form of CO⁻ was found that holds its electron and lies less than 1 eV above CO, in ωB97X-D3(BJ) and without zero-point energy."]}], "thresholds": [{"bond dissociation energy at 0 K": "Ir(CO)2 → Ir(CO) + CO", "eV": {"ωB97M-V": 1.97, "PBE0-D3(BJ)": 2.18, "r²SCAN-D4": 2.26, "B2GP-PLYP-D3(BJ)": 2.1, "CCSD(T)": 1.92}, "agreement": "They agree on its sign, and span 0.34 eV (17% of ωB97M-V's).", "of_which_eV": {"zero-point": -0.07, "spin–orbit": 0.0}}, {"dissociative ionisation": "e⁻ + Ir(CO)2 → Ir(CO)⁺ + CO + 2 e⁻", "eV": {"ωB97M-V": 10.38, "PBE0-D3(BJ)": 10.75, "r²SCAN-D4": 10.99, "B2GP-PLYP-D3(BJ)": 10.85, "CCSD(T)": 10.6}, "agreement": "They agree on its sign, and span 0.61 eV (6% of ωB97M-V's).", "of_which_eV": {"zero-point": -0.08, "spin–orbit": -0.02}, "dissociation_energy_of_Ir(CO)2⁺_into_these_in_ωB97M-V_eV": 1.9}, {"dissociative ionisation": "e⁻ + Ir(CO)2 → Ir(CO) + CO⁺ + 2 e⁻", "eV": {"ωB97M-V": 16.18, "PBE0-D3(BJ)": 16.16, "r²SCAN-D4": 16.09, "B2GP-PLYP-D3(BJ)": 16.12, "CCSD(T)": 15.92}, "agreement": "They agree on its sign, and span 0.26 eV (2% of ωB97M-V's).", "of_which_eV": {"zero-point": -0.07, "spin–orbit": 0.0}, "dissociation_energy_of_Ir(CO)2⁺_into_these_in_ωB97M-V_eV": 7.7}, {"dissociative attachment": "e⁻ + Ir(CO)2 → Ir(CO)⁻ + CO", "eV": {"ωB97M-V": 1.07, "PBE0-D3(BJ)": 1.0, "r²SCAN-D4": 0.98, "B2GP-PLYP-D3(BJ)": 0.61, "CCSD(T)": 0.48}, "agreement": "They agree on its sign, and span 0.59 eV (55% of ωB97M-V's).", "of_which_eV": {"zero-point": -0.08, "spin–orbit": 0.36}, "dissociation_energy_of_Ir(CO)2⁻_into_these_in_ωB97M-V_eV": 2.7}, {"ion pair": "e⁻ + Ir(CO)2 → Ir(CO)⁻ + CO⁺ + e⁻", "eV": {"ωB97M-V": 15.29, "PBE0-D3(BJ)": 14.97, "r²SCAN-D4": 14.82, "B2GP-PLYP-D3(BJ)": 14.64, "CCSD(T)": 14.48}, "agreement": "They agree on its sign, and span 0.81 eV (5% of ωB97M-V's).", "of_which_eV": {"zero-point": -0.07, "spin–orbit": 0.36}}]}], "notes": ["In ωB97M-V the lowest dissociative ionisation here is e⁻ + Ir(CO)2 → Ir(CO)⁺ + CO + 2 e⁻, at 10.38 eV. It's the lowest in the other methods too."]}, "structures": [{"species": "Ir(CO)2", "spin": "doublet", "⟨S²⟩_in_ωB97M-V": 0.75, "in_ωB97X-D3(BJ)": {"parts": [{"part": "Ir", "count": 1, "Hirshfeld_charge_e": -0.07, "Hirshfeld_spin": 1.02}, {"part": "CO", "count": 2, "distances_Å": {"Ir–C": 1.927}, "Hirshfeld_charge_e": 0.03, "Hirshfeld_spin": -0.01}], "angles_degrees": {"C–Ir–C": [180]}, "zero_point_energy_eV": 0.437, "harmonic_wavenumbers_cm⁻¹": "51 54 350 352 391 492 494 496 2131 2237", "atoms_Å": "Ir 0.000 0.000 0.000; C -1.612 0.415 0.971; O -2.560 0.659 1.543; C 1.612 -0.415 -0.972; O 2.560 -0.660 -1.544"}}, {"species": "Ir(CO)2⁺", "spin": "singlet", "spins_relaxed": ["singlet", "triplet"], "electronic_energies_of_other_low_spins_over_this_one_eV": {"triplet": {"ωB97M-V": 0.09, "PBE0-D3(BJ)": 0.29, "r²SCAN-D4": 0.4, "B2GP-PLYP-D3(BJ)": 0.38}}, "starts_relaxed": {"by the learned potential": 28, "by DFT": 7}, "in_ωB97X-D3(BJ)": {"parts": [{"part": "Ir", "count": 1, "Hirshfeld_charge_e": 0.54}, {"part": "CO", "count": 2, "distances_Å": {"Ir–C": 1.836}, "Hirshfeld_charge_e": 0.23}], "angles_degrees": {"C–Ir–C": [88]}, "zero_point_energy_eV": 0.47, "harmonic_wavenumbers_cm⁻¹": "115 405 430 432 512 535 641 2230 2284", "atoms_Å": "Ir 0.000 0.000 0.000; C -0.430 -0.040 1.785; O -0.702 -0.062 2.877; C 1.700 -0.516 0.466; O 2.744 -0.833 0.744"}}, {"species": "Ir(CO)2⁻", "spin": "singlet", "spins_relaxed": ["singlet", "triplet"], "starts_relaxed": {"by the learned potential": 16, "by DFT": 5}, "in_ωB97X-D3(BJ)": {"parts": [{"part": "Ir", "count": 1, "Hirshfeld_charge_e": -0.33}, {"part": "CO", "count": 2, "distances_Å": {"Ir–C": 1.829}, "Hirshfeld_charge_e": -0.34}], "angles_degrees": {"C–Ir–C": [128]}, "zero_point_energy_eV": 0.431, "harmonic_wavenumbers_cm⁻¹": "83 361 386 498 541 543 657 1893 1988", "atoms_Å": "Ir 0.000 0.000 0.000; C -1.239 1.203 0.601; O -1.847 2.182 0.815; C 1.456 0.316 -1.061; O 2.275 0.826 -1.726"}}], "notes_on_the_results": {"doubts": ["ωB97M-V is 0.81 eV from CCSD(T) for e⁻ + Ir(CO)2 → Ir(CO)⁻ + CO⁺ + e⁻ (and over 0.35 eV for the anion's vertical detachment energy, the vertical electron affinity, the adiabatic electron affinity and 1 more threshold), so the main value is unsure.", "The spin–orbit shift, which is only rough for a transition metal's ions, is 0.37 eV for the vertical electron affinity (and over 0.3 eV for 2 thresholds).", "The triplet of Ir(CO)2⁺ lies too close to its singlet to be sure of its spin.", "With the spin–orbit shift, which the relaxation lacks, the relaxed Ir(CO)2⁺ is 0.09 eV higher than at the neutral's structure, so it may not be the lowest form."]}, "run_times": ["ωB97X-D3(BJ) relaxations of a neutral species, with its vibrations, and its single points in four functionals and with spin–orbit coupling, and its ions at that structure, its Hartree–Fock orbitals and its dipole in small fields, in PySCF, 3 runs (2 to 5 atoms): 21 to 746 s each on 4 vCPUs (AMD EPYC).", "CCSD(T) in a quadruple-zeta basis, in PySCF, 6 runs (5 atoms): 144 to 859 s each on 16 vCPUs (AMD EPYC).", "search over the ions' shapes, conformers and spins, with the learned potential OrbMol-v2, 2 runs (3 to 5 atoms): 16 to 35 s each on 4 vCPUs (AMD EPYC).", "ωB97X-D3(BJ) relaxations of a cation, with its vibrations, and its single points in four functionals and with spin–orbit coupling, in PySCF, 3 runs (2 to 5 atoms): 26 to 709 s each on 4 vCPUs (AMD EPYC).", "ωB97X-D3(BJ) relaxations of an anion, with its vibrations, and its single points in four functionals and with spin–orbit coupling, in PySCF, 2 runs (3 to 5 atoms): 484 to 596 s each on 4 vCPUs (AMD EPYC).", "search over shapes, conformers and spins, with the learned potential OrbMol-v2 (3 atoms): 11 s on 4 vCPUs (Intel Xeon).", "CCSD(T) in a quadruple-zeta basis, in PySCF, 6 runs (3 atoms): 80 to 166 s each on 8 vCPUs (AMD EPYC, Intel Xeon).", "CCSD(T) in a quadruple-zeta basis, in PySCF, 2 runs (2 atoms): 7 to 11 s each on 4 vCPUs (AMD EPYC).", "ωB97X-D3(BJ) relaxations of an anion, in PySCF (2 atoms): 14 s on 4 vCPUs (AMD EPYC)."]}